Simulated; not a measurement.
{"stack_from_the_bottom_up": "W-terminated WC(0001) | W(110)", "subject": "The electrical resistance and the adhesion of a clean, sharp join of two conductors, as at the floor of a via in a chip's wiring.", "series": ["Sharp joins with W-terminated WC(0001) (what changes is the other conductor, and with it the match of the lattices)", "Sharp joins with W(110) (what changes is the other conductor, and with it the match of the lattices)"], "method": {"structure": "Plane-wave PAW r²SCAN in our DFT code, at 0 K, with a smooth cutoff centred on 450 eV and no spin–orbit coupling. The slab has 173 atoms and 105 Å², with vacuum beyond it and a dipole correction. Its crystals share one plane lattice, at which each bulk was relaxed along the normal. Each lead's outer planes keep that bulk's spacing, and the upper ones move as one block. The rest was relaxed with 8 k-points in the plane and 0.2 eV of Gaussian smearing, without spin.", "search": "The learned potentials PET-MAD-XS and PET-MAD proposed forms, in 360 relaxations and short anneals. Those varied each crystal's translation and twin, and the number of each lead's atoms at its face (by whole formula units), which come from or go to its bulk. 2 of 2 independent searches ended within 0.01 J/m² of PET-MAD's lowest. r²SCAN relaxed 1 form, and the lowest that kept both leads' crystals whole is given. The faces, their terminations and orientation, and the repeat were chosen, and not searched. The interfaces were kept sharp, so mixing and reaction weren't tried.", "resistance": "Landauer transmission at zero bias between two semi-infinite perfect crystals, from plane-wave PAW DFT in our DFT code, in r²SCAN, PBEsol, LAK (the meta-GGA of Lebeda, Aschebrock and Kümmel) and PBEsol+SOC (with spin–orbit coupling), all on one structure. The junction's potential comes from a slab of 360 atoms, with about 15 Å or more of each crystal, k-points that span 57 Å or more, Fermi–Dirac occupations at 300 K and no search for lower electronic states. Each crystal's potential comes from a bulk run of its own. The plane waves fade out smoothly around 390 eV in r²SCAN, 390 eV in PBEsol, 570 eV in LAK and 390 eV in PBEsol+SOC. The conductance per area, G, is averaged over the electrons' energies at 300 K, with the atoms at rest, and is summed over 50 inequivalent k-points in r²SCAN, on a fixed mesh of 12×8. With G₁ and G₂ the perfect crystals' ballistic conductances, the specific resistance is 1/G − (1/G₁ + 1/G₂)/2, a formula that takes the arriving electrons' directions to be randomised. 1 fΩ m² is 10⁻¹⁵ Ω m².", "adhesion": "The work of adhesion parts two materials. A bare lead is left with a perfect, pure face, for which any atoms come from or go to its bulk. Each half keeps the stack's plane lattice, and was shaken and relaxed by r²SCAN, with no search for reconstructions. The energies are single points with 18 k-points and 0.15 eV of smearing, extrapolated to none, each with a search for lower electronic states, which tries other magnetic orders in r²SCAN only. PBEsol and RPBE use r²SCAN's structures, scaled evenly to their own mean volume of the two leads."}, "checks_and_errors": {"resistance": "This method missed its lab check. On sharp joins of 27 pairs of elemental metals, the main method differed from the resistances measured in cold, mostly sputtered multilayers by a factor of 1.8 on average, with 16 too high, and several off by over threefold. A magnet counted by a quarter of the sum of its two spins' resistances. Without the 4 pairs that mix most in those samples the mean factor was 1.6. Where two pairs' measurements differ by over 75%, it ordered them rightly 83% of the time. Through a layer of h-BN it was many orders of magnitude under the one measurement, whose transferred sheet may not have been in clean contact. We found no usable measurement for a conducting liner, a residue or a compound's join. As a second code, SIESTA with TBtrans repeated 88 of our smaller junctions in PBEsol, on the same structures and by the same formula. Of those, 53 had a liner or residue, and 81 were drawn at random. It gave no result on 2 more. It hadn't finished 2 more. Our DFT code's whole resistance differed from SIESTA's by a median 1.9%, and by at most 17%.", "adhesion": "Works of adhesion missed our lab check, on 12 similar pairs, nearly all with Cu. Clean cells at 0 K differed from the measurements, most of which were made hot, by 99% of their size on average (10 too high).", "our_tests_of_these_stacks": "In 12 stacks, longer leads with refined k-points moved the resistance by under 4%, but by 9% through graphene. In eight, denser k-points moved the work by under 1%. Relaxing 4 Å more of each lead moved the work by up to 3%, and the resistance by up to 4% in six joins and by 5, 9 and 21% through three crystalline films. In 12 joins drawn at random, a search of twice the effort from another seed found a form over 0.01 J/m² lower once, by 0.02 J/m². Another orientation can change both values far more. ", "limits": "A real join is often rough, mixed or contaminated. A small repeat has no widely spaced misfit dislocations, and fixes the crystals' orientation and strain."}, "layers_in_r²SCAN": {"lower WC": {"crystal": "WC type", "surface_cells": 14, "principal_strains_in_the_plane_percent": [1.4, 0.4], "strain_along_the_normal_percent": -0.3}, "upper W": {"crystal": "bcc", "surface_cells": 15, "principal_strains_in_the_plane_percent": [-0.4, -1.4], "strain_along_the_normal_percent": 0.7, "least_angle_between_its_closest_rows_of_metal_atoms_and_those_of_the_crystal_below_deg": 0}, "atoms_added_to_the_lower_and_the_upper_lead's_perfect_face": [0, 0]}, "resistance": {"by_method": {"r²SCAN": {"specific_resistance_fOhm_m2": 6.18, "conductance_per_fOhm_m2": 0.1092, "perfect_crystal's_ballistic_conductance_per_fOhm_m2": {"lower WC": 0.211, "upper W": 0.819}, "percent_of_channels_reflected": {"lower WC": 48.2, "upper W": 86.7}, "percent_that_must_reflect_for_want_of_a_channel_at_the_same_wavevector_of_this_cell": {"lower WC": 0.0, "upper W": 74.0}, "change_in_the_resistance_on_every_other_k_point_percent": -0.1}, "PBEsol": {"specific_resistance_fOhm_m2": 5.24, "conductance_per_fOhm_m2": 0.1259, "perfect_crystal's_ballistic_conductance_per_fOhm_m2": {"lower WC": 0.233, "upper W": 0.899}, "percent_of_channels_reflected": {"lower WC": 46.1, "upper W": 86.0}, "percent_that_must_reflect_for_want_of_a_channel_at_the_same_wavevector_of_this_cell": {"lower WC": 0.0, "upper W": 74.0}, "change_in_the_resistance_on_every_other_k_point_percent": 3.7}, "LAK": {"specific_resistance_fOhm_m2": 7.98, "conductance_per_fOhm_m2": 0.08699, "perfect_crystal's_ballistic_conductance_per_fOhm_m2": {"lower WC": 0.177, "upper W": 0.721}, "percent_of_channels_reflected": {"lower WC": 50.9, "upper W": 87.9}, "percent_that_must_reflect_for_want_of_a_channel_at_the_same_wavevector_of_this_cell": {"lower WC": 0.0, "upper W": 75.0}, "change_in_the_resistance_on_every_other_k_point_percent": -2.8}, "PBEsol+SOC": {"specific_resistance_fOhm_m2": 6.03, "conductance_per_fOhm_m2": 0.1107, "perfect_crystal's_ballistic_conductance_per_fOhm_m2": {"lower WC": 0.214, "upper W": 0.752}, "percent_of_channels_reflected": {"lower WC": 48.3, "upper W": 85.3}, "percent_that_must_reflect_for_want_of_a_channel_at_the_same_wavevector_of_this_cell": {"lower WC": 0.0, "upper W": 72.0}, "change_in_the_resistance_on_every_other_k_point_percent": 6.3}}, "range_across_methods_as_percent_of_their_mean": 43.0, "what_it_adds_to_a_via_of_10_by_10_nm_in_r²SCAN_ohm": 61.8, "specific_resistance_if_the_join_scattered_every_electron_at_random_from_r²SCAN's_leads_fOhm_m2": 2.98}, "adhesion": {"lower WC | upper W": {"work_of_adhesion_J_m2": {"r²SCAN": 5.98, "PBEsol": 6.15, "RPBE": 5.26}, "work_functions_of_the_parted_faces_in_r²SCAN_eV": {"lower half": 5.09, "upper half": 4.88}}}, "with_copper_for_comparison": {"W-terminated WC(0001) | Cu(111)": {"specific_resistance_fOhm_m2": {"r²SCAN": 18.3, "PBEsol": 12.8, "LAK": 30.0, "PBEsol+SOC": 12.8}, "work_of_adhesion_J_m2": {"r²SCAN": 3.44, "PBEsol": 3.69, "RPBE": 2.77}}, "Cu(111) | W(110)": {"specific_resistance_fOhm_m2": {"r²SCAN": 3.02, "PBEsol": 2.52, "LAK": 4.1, "PBEsol+SOC": 2.96}, "work_of_adhesion_J_m2": {"r²SCAN": 3.84, "PBEsol": 4.06, "RPBE": 3.1}}}, "bonds_and_charges_in_r²SCAN": {"lower WC | upper W": {"spacing_of_the_two_first_layers_A": 2.34, "their_ranges_of_heights_A": [0.05, 0.09], "pairs_of_the_two_materials": {"C-W": {"shortest_A": 3.75}, "W-W": {"shortest_A": 2.69, "within_3.48_A": {"per_nm2": 46.8, "mean_A": 2.97}}}, "atoms_at_the_interface": {"lower WC": {"W": {"atoms": 14, "mean_bader_charge_e": 0.8}}, "upper W": {"W": {"atoms": 15, "mean_bader_charge_e": -0.04}}}}, "the leads' deeper relaxed planes": {"lower WC": {"C": {"atoms": 28, "mean_bader_charge_e": -1.49}, "W": {"atoms": 14, "mean_bader_charge_e": 1.47}}, "upper W": {"W": {"atoms": 30, "mean_bader_charge_e": 0.01}}}, "net_bader_charge_e_per_nm2": {"lower WC": 0.5, "upper W": -0.5}}, "notes": ["In LAK: a crystal has few channels. "], "structure": {"about": "The relaxed slab. Its first 42 atoms and its next 30 are perfect crystal, which the lower and the upper lead continue.", "cell_A": [[7.7343, 0.0, 0.0], [0.0, 13.5348, 0.0], [0.0, 0.0, 33.0]], "atoms_A": [["W", 6.631, 12.245, 9.327], ["W", 7.183, 1.611, 9.327], ["W", 0.001, 4.511, 9.327], ["W", 0.554, 7.411, 9.327], ["W", 1.106, 10.311, 9.327], ["W", 1.659, 13.212, 9.327], ["W", 2.211, 2.577, 9.327], ["W", 2.763, 5.478, 9.327], ["W", 3.316, 8.378, 9.327], ["W", 3.868, 11.278, 9.327], ["W", 4.421, 0.644, 9.327], ["W", 4.973, 3.544, 9.327], ["W", 5.526, 6.444, 9.327], ["W", 6.078, 9.345, 9.327], ["C", -0.001, 0.001, 7.914], ["C", 0.551, 2.901, 7.914], ["C", 1.104, 5.801, 7.914], ["C", 1.656, 8.702, 7.914], ["C", 2.209, 11.602, 7.914], ["C", 2.761, 0.968, 7.914], ["C", 3.313, 3.868, 7.914], ["C", 3.866, 6.768, 7.914], ["C", 4.418, 9.668, 7.914], ["C", 4.971, 12.569, 7.914], ["C", 5.523, 1.934, 7.914], ["C", 6.076, 4.835, 7.914], ["C", 6.628, 7.735, 7.914], ["C", 7.181, 10.635, 7.914], ["W", 6.631, 12.245, 6.5], ["W", 7.183, 1.611, 6.5], ["W", 0.001, 4.511, 6.5], ["W", 0.554, 7.411, 6.5], ["W", 1.106, 10.311, 6.5], ["W", 1.659, 13.212, 6.5], ["W", 2.211, 2.577, 6.5], ["W", 2.763, 5.478, 6.5], ["W", 3.316, 8.378, 6.5], ["W", 3.868, 11.278, 6.5], ["W", 4.421, 0.644, 6.5], ["W", 4.973, 3.544, 6.5], ["W", 5.526, 6.444, 6.5], ["W", 6.078, 9.345, 6.5], ["W", 6.839, 9.571, 24.072], ["W", 1.683, 10.474, 24.072], ["W", 4.261, 11.376, 24.072], ["W", 6.839, 12.278, 24.072], ["W", 1.683, 13.181, 24.072], ["W", 4.261, 0.548, 24.072], ["W", 6.839, 1.45, 24.072], ["W", 1.683, 2.353, 24.072], ["W", 4.261, 3.255, 24.072], ["W", 6.839, 4.157, 24.072], ["W", 1.683, 5.06, 24.072], ["W", 4.261, 5.962, 24.072], ["W", 6.839, 6.864, 24.072], ["W", 1.683, 7.767, 24.072], ["W", 4.261, 8.669, 24.072], ["W", 5.55, 10.474, 26.328], ["W", 0.394, 11.376, 26.328], ["W", 2.972, 12.278, 26.328], ["W", 5.55, 13.181, 26.328], ["W", 0.394, 0.548, 26.328], ["W", 2.972, 1.45, 26.328], ["W", 5.55, 2.353, 26.328], ["W", 0.394, 3.255, 26.328], ["W", 2.972, 4.157, 26.328], ["W", 5.55, 5.06, 26.328], ["W", 0.394, 5.962, 26.328], ["W", 2.972, 6.864, 26.328], ["W", 5.55, 7.767, 26.328], ["W", 0.394, 8.669, 26.328], ["W", 2.972, 9.571, 26.328], ["W", 6.724, 12.272, 14.988], ["W", 7.083, 1.623, 14.985], ["W", 7.601, 4.505, 14.956], ["W", 0.612, 7.416, 14.957], ["W", 1.3, 10.339, 14.995], ["W", 1.683, 13.231, 14.984], ["W", 2.076, 2.588, 14.982], ["W", 2.662, 5.473, 14.944], ["W", 3.462, 8.386, 14.966], ["W", 4.024, 11.309, 14.994], ["W", 4.378, 0.658, 14.984], ["W", 4.829, 3.547, 14.972], ["W", 5.488, 6.446, 14.95], ["W", 6.269, 9.361, 14.983], ["C", 0.01, 0.026, 13.58], ["C", 0.474, 2.906, 13.573], ["C", 1.046, 5.773, 13.562], ["C", 1.737, 8.697, 13.609], ["C", 2.286, 11.625, 13.594], ["C", 2.735, 0.989, 13.579], ["C", 3.229, 3.86, 13.568], ["C", 3.847, 6.739, 13.567], ["C", 4.521, 9.678, 13.613], ["C", 5.018, 12.594, 13.585], ["C", 5.466, 1.95, 13.577], ["C", 5.997, 4.815, 13.565], ["C", 6.661, 7.713, 13.589], ["C", 7.278, 10.653, 13.606], ["W", 6.654, 12.25, 12.164], ["W", 7.159, 1.611, 12.16], ["W", 7.699, 4.507, 12.15], ["W", 0.562, 7.409, 12.154], ["W", 1.15, 10.314, 12.168], ["W", 1.665, 13.216, 12.163], ["W", 2.177, 2.576, 12.157], ["W", 2.737, 5.473, 12.147], ["W", 3.343, 8.378, 12.158], ["W", 3.906, 11.283, 12.166], ["W", 4.41, 0.647, 12.162], ["W", 4.934, 3.541, 12.154], ["W", 5.516, 6.44, 12.15], ["W", 6.119, 9.345, 12.164], ["C", 0.002, 0.001, 10.744], ["C", 0.537, 2.898, 10.739], ["C", 1.094, 5.801, 10.738], ["C", 1.67, 8.702, 10.75], ["C", 2.224, 11.602, 10.751], ["C", 2.756, 0.967, 10.742], ["C", 3.298, 3.864, 10.738], ["C", 3.864, 6.768, 10.741], ["C", 4.437, 9.668, 10.752], ["C", 4.981, 12.57, 10.747], ["C", 5.513, 1.932, 10.74], ["C", 6.062, 4.833, 10.738], ["C", 6.635, 7.735, 10.745], ["C", 7.2, 10.635, 10.753], ["W", 2.999, 6.858, 17.315], ["W", 5.533, 7.766, 17.346], ["W", 0.326, 8.676, 17.356], ["W", 2.871, 9.575, 17.325], ["W", 5.447, 10.474, 17.293], ["W", 0.314, 11.38, 17.274], ["W", 2.929, 12.287, 17.265], ["W", 5.548, 13.193, 17.262], ["W", 0.432, 0.564, 17.267], ["W", 3.044, 1.466, 17.282], ["W", 5.645, 2.364, 17.307], ["W", 0.497, 3.261, 17.332], ["W", 3.068, 4.155, 17.349], ["W", 5.627, 5.048, 17.347], ["W", 0.446, 5.953, 17.319], ["W", 1.676, 7.769, 19.581], ["W", 4.247, 8.676, 19.569], ["W", 6.82, 9.584, 19.565], ["W", 1.662, 10.487, 19.557], ["W", 4.241, 11.385, 19.545], ["W", 6.824, 12.283, 19.536], ["W", 1.677, 13.182, 19.533], ["W", 4.266, 0.546, 19.537], ["W", 6.855, 1.445, 19.548], ["W", 1.706, 2.346, 19.559], ["W", 4.286, 3.249, 19.568], ["W", 6.861, 4.154, 19.572], ["W", 1.699, 5.061, 19.579], ["W", 4.27, 5.964, 19.593], ["W", 6.841, 6.866, 19.595], ["W", 0.39, 8.674, 21.817], ["W", 2.966, 9.576, 21.814], ["W", 5.543, 10.478, 21.809], ["W", 0.388, 11.378, 21.805], ["W", 2.968, 12.278, 21.802], ["W", 5.55, 13.179, 21.802], ["W", 0.397, 0.544, 21.802], ["W", 2.978, 1.445, 21.804], ["W", 5.558, 2.347, 21.809], ["W", 0.403, 3.249, 21.815], ["W", 2.978, 4.152, 21.819], ["W", 5.554, 5.055, 21.82], ["W", 0.396, 5.959, 21.818], ["W", 2.972, 6.865, 21.818], ["W", 5.548, 7.771, 21.819]]}, "run_times": ["r²SCAN relaxation of a bulk crystal, in our DFT code (2 atoms): 11 s on 16 vCPUs (Intel Xeon).", "r²SCAN relaxation of a bulk crystal, in our DFT code (1 atoms): 5 s on 8 vCPUs (AMD EPYC).", "r²SCAN relaxation of the bulk crystals on their common plane lattice, in our DFT code (2 atoms): 32 s on 16 vCPUs (AMD EPYC).", "search for the stack's forms with the learned potentials PET-MAD-XS and PET-MAD, 2 runs (173 atoms): 750 to 1,113 s each on 16 vCPUs (AMD EPYC).", "r²SCAN relaxation of the stack, in our DFT code (173 atoms): 33 s on one H100.", "r²SCAN single point, in our DFT code (173 atoms): 64 s on one H100.", "r²SCAN relaxation of one of the parted halves, in our DFT code, 2 runs (75 to 98 atoms): 80 to 143 s each on 16 vCPUs (AMD EPYC).", "r²SCAN single point, in our DFT code, 2 runs (75 to 98 atoms): 1,585 to 1,667 s each on 16 vCPUs (Intel Xeon).", "PBEsol relaxation of a bulk crystal, in our DFT code (2 atoms): 26 s on 16 vCPUs (Intel Xeon).", "PBEsol relaxation of a bulk crystal, in our DFT code (1 atoms): 4 s on 8 vCPUs (AMD EPYC).", "PBEsol single point, in our DFT code, 2 runs (75 to 98 atoms): 385 to 586 s each on 16 vCPUs (AMD EPYC).", "RPBE relaxation of a bulk crystal, in our DFT code (2 atoms): 12 s on 16 vCPUs (AMD EPYC).", "RPBE relaxation of a bulk crystal, in our DFT code (1 atoms): 5 s on 8 vCPUs (AMD EPYC).", "RPBE single point, in our DFT code, 2 runs (75 to 98 atoms): 451 to 673 s each on 16 vCPUs (AMD EPYC).", "PBEsol single point, in our DFT code (173 atoms): 38 s on one H100.", "RPBE single point, in our DFT code (173 atoms): 34 s on one H100.", "r²SCAN transmission in our DFT code (360 atoms): 217 s on one H100.", "PBEsol transmission in our DFT code (360 atoms): 265 s on one H100.", "LAK transmission in our DFT code (360 atoms): 302 s on one H100.", "transmission in our DFT code, with no result as it ran out of memory: 285 s on one H100.", "PBEsol+SOC transmission in our DFT code, in which at least one calculation stopped for want of memory, 2 runs: 2 to 5 s each on 32 vCPUs (AMD EPYC, Intel Xeon).", "PBEsol+SOC transmission in our DFT code (360 atoms): 1,933 s on one H100.", "transmission in our DFT code, with no result as it passed its time limit: 7,204 s on one H100."]}